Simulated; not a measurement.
{"material": "Nb on 3C-SiC(001)", "family": "contacts to silicon carbide", "design": {"semiconductor": "3C-SiC", "face": "(001)", "contact": "Nb"}, "name": "Nb on 3C-SiC(001)", "semiconductor": "3C-SiC", "semiconductor_face": "(001)", "contact": "Nb", "contact_structure": "bcc", "contact_space_group": "Im-3m", "spin": "none, so any magnetic order is left out", "terminating_element": null, "segregated_element": null, "method": "Periodic cells of alternating semiconductor and contact, each with two interfaces and its own orientation of the contact, which takes the strain. The learned potential PET-MAD chose each cell's endings and arrangement. Our DFT code then relaxed all but the semiconductor's middle in r²SCAN (PAW, 480 eV). A barrier joins r²SCAN's Fermi level to the bulk's HSE06 band edges through the electrostatic potential in that middle, with spin–orbit coupling in the valence edge. It and the interface energy are means of the cell's two interfaces. The interface energy is against the bulk semiconductor and the strained contact, whose strain energy is the learned potential's, at the chemical potentials given, which are in the middle of any range that is left free, and against the pure element for any added atoms. That with no reservoir has each cell at the potentials that favour it least, of those that the two crystals allow. A relaxation has settled once its forces are under 0.12 eV/Å and the next step promises under 0.03 eV, or once they are under 0.35 eV/Å and two steps have gained under 0.03 eV.", "check_against_measurements": {"summary": "This method failed its comparison with measurements on such contacts. Against 8 published barriers of cleanly laid or reacted contacts on bare 6H-SiC, it was 0.39 eV off (root mean square), and 0.18 eV too high on average. Seven more, on oxygen-covered 3C-SiC, were 0.71 eV too low. Over all 15, the difference between two contacts was 0.51 eV off, which is worse than the 0.41 eV of predicting none, and had the right sign in only 12 of 23 pairs that differ by 0.2 eV or more. Most compounds, and interface energies, are unchecked. The calculated gaps are 0.11 to 0.14 eV under the measured ones in Hara's thesis (Kyoto University). So these values are this method's, and aren't known to be a real contact's.", "properties": {}}, "notes": ["every interface is clean and at 0 K; the search lets the outer 3 to 4 Å of each crystal mix, which for a reactive metal can take up most or all of the contact, as that may be only 11 Å thick", "the search is short and can miss the lowest arrangement, and the barriers have no image lowering or band bending", "the k-mesh is shifted to leave out the zone's centre, so states at a band's very edge aren't sampled; a negative barrier means that the Fermi level lies in the band, and its size is rough", "VASP supplied the band edges' small steps from the k-mesh to the true extrema, and the spin–orbit shift"], "caution": "Some of these results are doubtful; see the notes after them.", "electron_barrier_eV": 0.35, "hole_barrier_eV": 1.87, "hse06_band_gap_eV": 2.22, "interface_energy_J_per_m2": 1.33, "interface_energy_with_no_reservoir_J_per_m2": 1.5, "values_are": "means over the cells", "cells_without_a_result": 0, "barrier_standard_error_eV": 0.14, "barrier_standard_error_is": "from the 0.27 eV by which such a contact's cells usually scatter", "chemical_potentials_against_the_elements_eV": {"Si": -0.36, "C": -0.36, "Nb": 0.0}, "cells": [{"contact_face": "(110)", "contact_strains_percent": [4.5, -5.9], "area_angstrom2": 75.8, "formula": "C75Nb60Si72", "electron_barrier_eV": 0.54, "hole_barrier_eV": 1.68, "interface_energy_J_per_m2": 1.5, "rough_electron_barriers_at_the_semiconductors_upper_and_lower_faces_from_the_field_in_its_middle_eV": [0.68, 0.41], "k_mesh": [4, 2, 1], "largest_force_eV_per_angstrom": 0.051, "relaxation_settled": true, "thickest_mixed_layer_angstrom": 0.0, "contact_atoms": 60, "contact_atoms_over_3.6_angstrom_from_the_semiconductors": 39, "structure_from_the_learned_potential": {"lattice_angstrom": [[3.079, 6.157, 0.0], [-9.236, 6.157, 0.0], [-3.4, 0.58, 34.535]], "species": ["Nb", "Nb", "Nb", "Nb", "Nb", "Nb", "Nb", "Nb", "Nb", "Nb", "Nb", "Nb", "Nb", "Nb", "Nb", "Nb", "Nb", "Nb", "Nb", "Nb", "C", "C", "C", "C", "C", "Si", "Si", "Si", "Si", "Si", "Si", "Si", "Si", "C", "C", "C", "C", "C", "C", "C", "C", "Si", "Si", "Si", "Si", "Si", "Si", "Si", "Si", "C", "C", "C", "C", "C", "C", "C", "C", "Si", "Si", "Si", "Si", "Si", "Si", "Si", "Si", "C", "C", "C", "C", "C", "C", "C", "C", "Si", "Si", "Si", "Si", "Si", "Si", "Si", "Si", "C", "C", "C", "C", "C", "C", "C", "C", "Si", "Si", "Si", "Si", "Si", "Si", "Si", "Si", "C", "C", "C", "C", "C", "C", "C", "C", "Si", "Si", "Si", "Si", "Si", "Si", "Si", "Si", "C", "C", "C", "C", "C", "C", "C", "C", "Si", "Si", "Si", "Si", "Si", "Si", "Si", "Si", "C", "C", "C", "C", "C", "C", "C", "C", "Si", "Si", "Si", "Si", "Si", "Si", "Si", "Si", "C", "C", "C", "C", "C", "C", "C", "C", "Si", "Si", "Si", "Si", "Si", "Si", "Si", "Si", "C", "C", "C", "C", "C", "C", "Nb", "Nb", "Nb", "Nb", "Nb", "Nb", "Nb", "Nb", "Nb", "Nb", "Nb", "Nb", "Nb", "Nb", "Nb", "Nb", "Nb", "Nb", "Nb", "Nb", "Nb", "Nb", "Nb", "Nb", "Nb", "Nb", "Nb", "Nb", "Nb", "Nb", "Nb", "Nb", "Nb", "Nb", "Nb", "Nb", "Nb", "Nb", "Nb", "Nb"], "cartesian_positions_angstrom": [[-4.588, 3.098, -13.21], [-4.89, 9.883, -13.125], [-1.222, 2.477, -13.133], [-5.784, 5.571, -13.097], [-0.312, 6.783, -13.087], [-3.66, 7.383, -13.072], [-2.425, 4.971, -13.067], [-9.223, 6.178, -13.022], [-7.059, 8.013, -13.017], [0.943, 4.349, -13.007], [-3.134, 9.461, -10.825], [-2.982, 2.893, -10.826], [0.412, 2.133, -10.714], [-6.505, 10.218, -10.701], [-5.309, 7.703, -10.693], [-0.794, 4.657, -10.64], [-7.21, 5.77, -10.557], [-4.166, 5.331, -10.528], [1.151, 6.59, -10.516], [-1.922, 7.026, -10.517], [-9.162, 6.177, -10.079], [-4.602, 3.093, -9.303], [-4.65, 9.431, -9.289], [-1.486, 2.879, -9.282], [-7.686, 9.242, -9.191], [-5.876, 6.158, -8.237], [-3.204, 6.152, -8.194], [0.08, 6.155, -8.181], [2.772, 6.167, -8.205], [-3.075, 9.282, -8.162], [-3.067, 3.046, -8.152], [-6.13, 9.272, -8.13], [-0.009, 3.045, -8.124], [-6.126, 7.698, -7.1], [-3.094, 7.718, -7.095], [-3.053, 4.6, -7.076], [-6.125, 4.647, -7.081], [-6.176, 10.814, -7.082], [-0.014, 4.604, -7.074], [-0.014, 1.506, -7.075], [-0.026, 7.687, -7.055], [-7.686, 7.671, -6.017], [-4.61, 10.816, -6.013], [-1.557, 7.692, -5.992], [-4.6, 4.622, -5.983], [-1.539, 4.62, -5.982], [-4.613, 7.71, -5.985], [1.529, 4.616, -5.978], [-1.553, 1.53, -5.972], [1.533, 6.15, -4.893], [-1.54, 3.078, -4.898], [-4.618, 9.26, -4.916], [-7.691, 6.164, -4.903], [-7.696, 9.22, -4.915], [-1.544, 6.157, -4.901], [-4.62, 3.076, -4.902], [-4.612, 6.166, -4.902], [-6.157, 9.236, -3.81], [0.0, 0.0, -3.81], [-3.079, 6.157, -3.81], [-3.079, 9.236, -3.81], [-6.157, 6.157, -3.81], [0.0, 3.079, -3.81], [0.0, 6.157, -3.81], [-3.079, 3.079, -3.81], [-6.157, 10.775, -2.721], [0.0, 1.539, -2.721], [-3.079, 7.696, -2.721], [-6.157, 4.618, -2.721], [-6.157, 7.696, -2.721], [0.0, 4.618, -2.721], [0.0, 7.696, -2.721], [-3.079, 4.618, -2.721], [-4.618, 7.696, -1.633], [-4.618, 10.775, -1.633], [-1.539, 4.618, -1.633], [-1.539, 7.696, -1.633], [-4.618, 4.618, -1.633], [-7.696, 7.696, -1.633], [1.539, 4.618, -1.633], [-1.539, 1.539, -1.633], [-4.618, 9.236, -0.544], [-7.696, 6.157, -0.544], [-1.539, 6.157, -0.544], [-4.618, 3.079, -0.544], [-4.618, 6.157, -0.544], [1.539, 3.079, -0.544], [1.539, 6.157, -0.544], [-1.539, 3.079, -0.544], [-3.079, 6.157, 0.544], [-3.079, 9.236, 0.544], [0.0, 3.079, 0.544], [0.0, 6.157, 0.544], [-3.079, 3.079, 0.544], [-6.157, 6.157, 0.544], [-6.157, 9.236, 0.544], [0.0, 0.0, 0.544], [-3.079, 7.696, 1.633], [-6.157, 4.618, 1.633], [0.0, 4.618, 1.633], [0.0, 7.696, 1.633], [-3.079, 4.618, 1.633], [-6.157, 7.696, 1.633], [-6.157, 10.775, 1.633], [0.0, 1.539, 1.633], [-1.539, 4.618, 2.721], [-1.539, 7.696, 2.721], [-7.696, 7.696, 2.721], [1.539, 4.618, 2.721], [-1.539, 1.539, 2.721], [-4.618, 4.618, 2.721], [-4.618, 7.696, 2.721], [-4.618, 10.775, 2.721], [-1.539, 6.157, 3.81], [-4.618, 3.079, 3.81], [1.539, 3.079, 3.81], [1.539, 6.157, 3.81], [-1.539, 3.079, 3.81], [-4.618, 6.157, 3.81], [-4.618, 9.236, 3.81], [-7.696, 6.157, 3.81], [0.003, 3.074, 4.908], [0.006, 6.153, 4.899], [-6.162, 6.157, 4.899], [-6.159, 9.236, 4.908], [-9.235, 6.155, 4.909], [-3.074, 3.075, 4.892], [-3.078, 6.155, 4.892], [-3.082, 9.235, 4.892], [-3.072, 4.612, 5.972], [-3.085, 7.697, 5.973], [0.008, 7.694, 5.98], [-6.164, 4.616, 5.98], [0.012, 4.618, 5.998], [-6.169, 7.692, 5.998], [-6.158, 10.777, 6.012], [0.001, 1.533, 6.012], [-4.615, 4.599, 7.047], [-1.54, 7.706, 7.048], [-1.538, 4.628, 7.069], [-4.618, 7.678, 7.068], [-4.608, 10.763, 7.094], [-1.548, 1.543, 7.095], [1.541, 4.618, 7.114], [-7.698, 7.69, 7.114], [-1.538, 9.231, 8.128], [-4.6, 6.117, 8.128], [-1.557, 6.188, 8.129], [-1.527, 3.098, 8.157], [-4.63, 9.208, 8.157], [-7.674, 6.139, 8.215], [1.519, 6.168, 8.216], [1.539, 3.076, 8.219], [-3.075, 3.156, 9.248], [-3.082, 9.149, 9.249], [-3.079, 6.156, 9.254], [-6.084, 6.115, 9.268], [-0.071, 6.188, 9.27], [-9.233, 6.153, 9.293], [-0.023, 3.102, 9.314], [-6.134, 9.205, 9.314], [-0.032, 7.825, 10.343], [-6.13, 4.482, 10.342], [-6.274, 10.753, 10.398], [0.114, 1.556, 10.402], [-0.366, 4.664, 10.404], [-5.793, 7.642, 10.403], [-3.652, 7.406, 11.573], [-2.502, 4.902, 11.577], [-4.618, 3.074, 11.581], [-1.366, 2.399, 11.802], [-4.792, 9.91, 11.798], [1.128, 4.288, 11.898], [-7.284, 8.013, 11.896], [-5.807, 5.756, 11.927], [-0.341, 6.552, 11.931], [3.076, 6.152, 11.999], [-2.975, 2.744, 14.174], [-3.184, 9.554, 14.165], [-2.036, 7.073, 14.166], [-4.118, 5.222, 14.164], [-5.335, 7.709, 14.24], [-0.822, 4.591, 14.251], [0.408, 2.171, 14.305], [-6.567, 10.13, 14.304], [-7.513, 5.858, 14.324], [1.358, 6.44, 14.334], [-5.829, 5.54, 16.625], [-4.911, 9.835, 16.64], [-7.072, 7.998, 16.672], [3.073, 6.153, 16.676], [0.915, 4.292, 16.686], [-1.249, 2.459, 16.661], [-0.323, 6.754, 16.642], [-2.474, 4.91, 16.617], [-1.538, 9.224, 16.587], [-3.671, 7.375, 16.599], [-7.537, 5.856, 19.044], [-6.618, 10.144, 19.048], [0.446, 2.148, 19.069], [1.374, 6.462, 19.072], [-0.772, 4.62, 19.084], [-2.925, 2.743, 19.064], [-1.987, 7.061, 19.043], [-4.127, 5.214, 19.031], [-3.218, 9.533, 19.014], [-5.366, 7.661, 19.039]]}, "structure_relaxed_in_r2scan": {"lattice_angstrom": [[3.079, 6.157, 0.0], [-9.236, 6.157, 0.0], [-3.424, 0.633, 34.492]], "species": ["Nb", "Nb", "Nb", "Nb", "Nb", "Nb", "Nb", "Nb", "Nb", "Nb", "Nb", "Nb", "Nb", "Nb", "Nb", "Nb", "Nb", "Nb", "Nb", "Nb", "C", "C", "C", "C", "C", "Si", "Si", "Si", "Si", "Si", "Si", "Si", "Si", "C", "C", "C", "C", "C", "C", "C", "C", "Si", "Si", "Si", "Si", "Si", "Si", "Si", "Si", "C", "C", "C", "C", "C", "C", "C", "C", "Si", "Si", "Si", "Si", "Si", "Si", "Si", "Si", "C", "C", "C", "C", "C", "C", "C", "C", "Si", "Si", "Si", "Si", "Si", "Si", "Si", "Si", "C", "C", "C", "C", "C", "C", "C", "C", "Si", "Si", "Si", "Si", "Si", "Si", "Si", "Si", "C", "C", "C", "C", "C", "C", "C", "C", "Si", "Si", "Si", "Si", "Si", "Si", "Si", "Si", "C", "C", "C", "C", "C", "C", "C", "C", "Si", "Si", "Si", "Si", "Si", "Si", "Si", "Si", "C", "C", "C", "C", "C", "C", "C", "C", "Si", "Si", "Si", "Si", "Si", "Si", "Si", "Si", "C", "C", "C", "C", "C", "C", "C", "C", "Si", "Si", "Si", "Si", "Si", "Si", "Si", "Si", "C", "C", "C", "C", "C", "C", "Nb", "Nb", "Nb", "Nb", "Nb", "Nb", "Nb", "Nb", "Nb", "Nb", "Nb", "Nb", "Nb", "Nb", "Nb", "Nb", "Nb", "Nb", "Nb", "Nb", "Nb", "Nb", "Nb", "Nb", "Nb", "Nb", "Nb", "Nb", "Nb", "Nb", "Nb", "Nb", "Nb", "Nb", "Nb", "Nb", "Nb", "Nb", "Nb", "Nb"], "cartesian_positions_angstrom": [[-4.567, 3.058, -13.157], [-4.882, 9.838, -13.088], [-1.191, 2.436, -13.098], [-5.781, 5.538, -13.09], [-0.287, 6.734, -13.082], [-3.661, 7.342, -13.073], [-2.396, 4.926, -13.079], [-9.198, 6.15, -13.015], [-7.044, 7.974, -13.0], [0.963, 4.315, -13.008], [-3.121, 9.442, -10.807], [-2.967, 2.842, -10.813], [0.443, 2.101, -10.681], [-6.471, 10.168, -10.672], [-5.251, 7.665, -10.688], [-0.765, 4.603, -10.646], [-7.177, 5.749, -10.527], [-4.143, 5.269, -10.548], [1.161, 6.549, -10.505], [-1.915, 6.992, -10.532], [-9.148, 6.147, -10.083], [-4.599, 3.074, -9.292], [-4.65, 9.422, -9.268], [-1.49, 2.872, -9.26], [-7.706, 9.283, -9.193], [-5.876, 6.146, -8.222], [-3.214, 6.162, -8.188], [0.068, 6.163, -8.175], [2.774, 6.17, -8.205], [-3.073, 9.277, -8.155], [-3.074, 3.04, -8.145], [-6.132, 9.279, -8.128], [-0.022, 3.049, -8.119], [-6.128, 7.702, -7.103], [-3.094, 7.719, -7.086], [-3.063, 4.604, -7.08], [-6.124, 4.638, -7.07], [-6.177, 10.819, -7.081], [-0.019, 4.611, -7.072], [-0.01, 1.507, -7.075], [-0.024, 7.684, -7.046], [-7.687, 7.67, -6.015], [-4.61, 10.813, -6.009], [-1.558, 7.692, -5.985], [-4.601, 4.614, -5.978], [-1.547, 4.621, -5.985], [-4.615, 7.713, -5.982], [1.529, 4.616, -5.977], [-1.551, 1.532, -5.969], [1.533, 6.152, -4.892], [-1.538, 3.078, -4.896], [-4.62, 9.259, -4.909], [-7.69, 6.163, -4.899], [-7.696, 9.221, -4.915], [-1.546, 6.156, -4.898], [-4.619, 3.074, -4.893], [-4.612, 6.164, -4.901], [-6.157, 9.236, -3.81], [0.0, 0.0, -3.81], [-3.079, 6.157, -3.81], [-3.079, 9.236, -3.81], [-6.157, 6.157, -3.81], [0.0, 3.079, -3.81], [0.0, 6.157, -3.81], [-3.079, 3.079, -3.81], [-6.157, 10.775, -2.721], [0.0, 1.539, -2.721], [-3.079, 7.696, -2.721], [-6.157, 4.618, -2.721], [-6.157, 7.696, -2.721], [0.0, 4.618, -2.721], [0.0, 7.696, -2.721], [-3.079, 4.618, -2.721], [-4.618, 7.696, -1.633], [-4.618, 10.775, -1.633], [-1.539, 4.618, -1.633], [-1.539, 7.696, -1.633], [-4.618, 4.618, -1.633], [-7.696, 7.696, -1.633], [1.539, 4.618, -1.633], [-1.539, 1.539, -1.633], [-4.618, 9.236, -0.544], [-7.696, 6.157, -0.544], [-1.539, 6.157, -0.544], [-4.618, 3.079, -0.544], [-4.618, 6.157, -0.544], [1.539, 3.079, -0.544], [1.539, 6.157, -0.544], [-1.539, 3.079, -0.544], [-3.079, 6.157, 0.544], [-3.079, 9.236, 0.544], [0.0, 3.079, 0.544], [0.0, 6.157, 0.544], [-3.079, 3.079, 0.544], [-6.157, 6.157, 0.544], [-6.157, 9.236, 0.544], [0.0, 0.0, 0.544], [-3.079, 7.696, 1.633], [-6.157, 4.618, 1.633], [0.0, 4.618, 1.633], [0.0, 7.696, 1.633], [-3.079, 4.618, 1.633], [-6.157, 7.696, 1.633], [-6.157, 10.775, 1.633], [0.0, 1.539, 1.633], [-1.539, 4.618, 2.721], [-1.539, 7.696, 2.721], [-7.696, 7.696, 2.721], [1.539, 4.618, 2.721], [-1.539, 1.539, 2.721], [-4.618, 4.618, 2.721], [-4.618, 7.696, 2.721], [-4.618, 10.775, 2.721], [-1.539, 6.157, 3.81], [-4.618, 3.079, 3.81], [1.539, 3.079, 3.81], [1.539, 6.157, 3.81], [-1.539, 3.079, 3.81], [-4.618, 6.157, 3.81], [-4.618, 9.236, 3.81], [-7.696, 6.157, 3.81], [0.003, 3.075, 4.91], [0.005, 6.155, 4.899], [-6.162, 6.158, 4.899], [-6.16, 9.238, 4.91], [-9.236, 6.156, 4.909], [-3.074, 3.076, 4.892], [-3.078, 6.156, 4.892], [-3.083, 9.237, 4.892], [-3.071, 4.614, 5.971], [-3.086, 7.698, 5.97], [0.007, 7.694, 5.977], [-6.163, 4.618, 5.977], [0.013, 4.619, 5.998], [-6.169, 7.694, 5.997], [-6.158, 10.78, 6.011], [0.001, 1.532, 6.011], [-4.616, 4.603, 7.043], [-1.541, 7.709, 7.043], [-1.537, 4.629, 7.066], [-4.619, 7.683, 7.064], [-4.606, 10.766, 7.091], [-1.551, 1.546, 7.092], [1.541, 4.619, 7.115], [-7.698, 7.694, 7.114], [-1.539, 9.234, 8.12], [-4.595, 6.121, 8.125], [-1.561, 6.19, 8.127], [-1.532, 3.096, 8.153], [-4.625, 9.216, 8.151], [-7.672, 6.14, 8.216], [1.515, 6.172, 8.217], [1.539, 3.077, 8.217], [-3.076, 3.159, 9.244], [-3.082, 9.15, 9.244], [-3.079, 6.154, 9.252], [-6.077, 6.121, 9.255], [-0.08, 6.189, 9.259], [-9.235, 6.156, 9.285], [-0.026, 3.11, 9.306], [-6.13, 9.202, 9.304], [-0.069, 7.827, 10.351], [-6.09, 4.482, 10.346], [-6.251, 10.751, 10.393], [0.098, 1.561, 10.396], [-0.339, 4.668, 10.394], [-5.815, 7.641, 10.39], [-3.637, 7.413, 11.586], [-2.518, 4.894, 11.587], [-4.614, 3.075, 11.591], [-1.388, 2.403, 11.814], [-4.764, 9.906, 11.805], [1.167, 4.267, 11.898], [-7.318, 8.039, 11.894], [-5.803, 5.792, 11.907], [-0.346, 6.515, 11.915], [3.08, 6.155, 11.968], [-2.973, 2.754, 14.141], [-3.18, 9.548, 14.143], [-2.033, 7.056, 14.166], [-4.124, 5.252, 14.164], [-5.34, 7.69, 14.238], [-0.812, 4.61, 14.245], [0.402, 2.168, 14.284], [-6.543, 10.135, 14.279], [-7.522, 5.874, 14.317], [1.376, 6.429, 14.326], [-5.839, 5.538, 16.607], [-4.908, 9.822, 16.617], [-7.078, 8.007, 16.666], [3.078, 6.158, 16.661], [0.924, 4.303, 16.673], [-1.248, 2.49, 16.631], [-0.317, 6.761, 16.622], [-2.482, 4.916, 16.601], [-1.535, 9.226, 16.578], [-3.669, 7.374, 16.592], [-7.542, 5.854, 19.019], [-6.613, 10.162, 19.026], [0.424, 2.183, 19.039], [1.374, 6.489, 19.039], [-0.782, 4.646, 19.065], [-2.923, 2.753, 19.042], [-1.998, 7.07, 19.016], [-4.14, 5.207, 19.002], [-3.223, 9.524, 18.99], [-5.372, 7.661, 19.021]]}}, {"contact_face": "(100)", "contact_strains_percent": [4.2, 4.2], "area_angstrom2": 47.4, "formula": "C45Nb32Si48", "electron_barrier_eV": 0.25, "hole_barrier_eV": 1.97, "interface_energy_J_per_m2": 1.47, "rough_electron_barriers_at_the_semiconductors_upper_and_lower_faces_from_the_field_in_its_middle_eV": [0.34, 0.16], "k_mesh": [4, 4, 1], "largest_force_eV_per_angstrom": 0.106, "relaxation_settled": true, "thickest_mixed_layer_angstrom": 1.7, "contact_atoms": 32, "contact_atoms_over_3.6_angstrom_from_the_semiconductors": 15, "structure_from_the_learned_potential": {"lattice_angstrom": [[3.079, 6.157, 0.0], [-6.157, 3.079, 0.0], [-0.416, -3.514, 33.546]], "species": ["Nb", "Nb", "Nb", "Nb", "Nb", "Nb", "Nb", "Nb", "C", "Nb", "Nb", "Nb", "Nb", "C", "Si", "Si", "C", "Si", "Si", "Si", "Si", "Si", "C", "C", "C", "C", "C", "Si", "Si", "Si", "Si", "Si", "C", "C", "C", "C", "C", "Si", "Si", "Si", "Si", "Si", "C", "C", "C", "C", "C", "Si", "Si", "Si", "Si", "Si", "C", "C", "C", "C", "C", "Si", "Si", "Si", "Si", "Si", "C", "C", "C", "C", "C", "Si", "Si", "Si", "Si", "Si", "C", "C", "C", "C", "C", "Si", "Si", "Si", "Si", "Si", "C", "C", "C", "C", "C", "Si", "Si", "Si", "Si", "Si", "C", "C", "C", "C", "C", "Si", "Si", "Si", "Si", "Si", "Si", "C", "C", "Nb", "Nb", "Nb", "Nb", "Nb", "Nb", "Nb", "Nb", "Nb", "Nb", "Nb", "Nb", "Nb", "Nb", "Nb", "Nb", "Nb", "Nb", "Nb", "Nb"], "cartesian_positions_angstrom": [[-0.701, 6.602, -13.955], [-3.598, 8.064, -13.946], [0.868, 1.91, -13.767], [-2.114, 3.39, -13.764], [0.264, 4.505, -12.421], [-2.922, 5.735, -12.354], [-1.539, 0.858, -12.222], [-4.422, 2.72, -12.194], [-0.591, 2.658, -12.206], [-3.395, 7.997, -10.601], [-5.099, 5.079, -10.595], [-2.041, 3.424, -10.526], [-0.946, 6.575, -10.418], [-3.007, 5.726, -10.086], [0.373, 4.451, -9.911], [-1.518, 0.902, -9.671], [-4.465, 2.941, -9.53], [-5.951, 3.095, -8.254], [-2.73, 6.098, -8.252], [-0.333, 3.041, -8.185], [-3.072, 3.051, -8.148], [-0.208, 6.202, -8.025], [-3.059, 7.686, -7.188], [-3.076, 4.623, -7.105], [0.013, 1.532, -7.102], [-0.025, 4.593, -7.059], [-3.079, 1.573, -6.991], [1.556, 4.597, -6.045], [-4.607, 4.655, -6.007], [-1.562, 7.715, -5.971], [-1.556, 4.61, -5.961], [-1.527, 1.523, -5.964], [-4.629, 3.106, -4.911], [1.547, 3.091, -4.915], [1.548, 6.131, -4.92], [-1.533, 3.069, -4.892], [-1.551, 6.164, -4.899], [0.0, 6.157, -3.81], [-3.079, 3.079, -3.81], [-3.079, 6.157, -3.81], [0.0, 0.0, -3.81], [0.0, 3.079, -3.81], [-3.079, 1.539, -2.721], [-3.079, 4.618, -2.721], [-3.079, 7.696, -2.721], [0.0, 1.539, -2.721], [0.0, 4.618, -2.721], [1.539, 4.618, -1.633], [-1.539, 1.539, -1.633], [-1.539, 4.618, -1.633], [-1.539, 7.696, -1.633], [-4.618, 4.618, -1.633], [1.539, 6.157, -0.544], [-1.539, 3.079, -0.544], [-1.539, 6.157, -0.544], [-4.618, 3.079, -0.544], [1.539, 3.079, -0.544], [-3.079, 6.157, 0.544], [0.0, 0.0, 0.544], [0.0, 3.079, 0.544], [0.0, 6.157, 0.544], [-3.079, 3.079, 0.544], [-3.079, 7.696, 1.633], [0.0, 1.539, 1.633], [0.0, 4.618, 1.633], [-3.079, 1.539, 1.633], [-3.079, 4.618, 1.633], [-1.539, 4.618, 2.721], [-1.539, 7.696, 2.721], [-4.618, 4.618, 2.721], [1.539, 4.618, 2.721], [-1.539, 1.539, 2.721], [-1.539, 6.157, 3.81], [-4.618, 3.079, 3.81], [1.539, 3.079, 3.81], [1.539, 6.157, 3.81], [-1.539, 3.079, 3.81], [0.001, 3.079, 4.888], [0.002, 6.148, 4.893], [-3.078, 3.086, 4.898], [-3.076, 6.16, 4.903], [-0.004, -0.012, 4.906], [-0.012, 7.691, 5.967], [-0.003, 1.543, 5.97], [0.015, 4.605, 5.992], [-3.056, 4.635, 6.004], [-3.099, 7.681, 6.03], [-1.556, 1.535, 7.036], [-4.622, 4.634, 7.049], [-1.533, 7.692, 7.076], [-1.492, 4.608, 7.095], [1.506, 4.595, 7.14], [-4.598, 3.11, 8.09], [-1.535, 3.049, 8.15], [1.505, 6.167, 8.157], [-1.488, 6.155, 8.196], [1.486, 3.043, 8.279], [0.02, 0.164, 9.116], [-3.08, 3.162, 9.234], [-3.051, 5.929, 9.241], [0.044, 6.471, 9.33], [-0.13, 2.651, 9.352], [-2.622, 7.703, 10.754], [-0.952, 3.004, 11.115], [0.377, 5.955, 11.117], [-1.877, 5.083, 11.466], [-3.218, 1.996, 11.494], [-0.394, 0.838, 11.593], [1.102, 3.902, 11.611], [-4.132, 4.498, 13.19], [-2.615, 7.589, 13.311], [0.456, 6.045, 13.348], [-1.06, 2.993, 13.35], [-1.874, 5.278, 14.816], [-3.39, 2.211, 14.844], [-0.244, 0.67, 14.852], [1.272, 3.746, 14.853], [-1.042, 2.982, 16.446], [-4.135, 4.528, 16.436], [0.493, 6.063, 16.512], [-2.587, 7.598, 16.485], [-3.353, 2.222, 18.038], [-0.264, 0.688, 18.03], [-1.809, 5.309, 18.065], [1.269, 3.761, 18.062]]}, "structure_relaxed_in_r2scan": {"lattice_angstrom": [[3.079, 6.157, 0.0], [-6.157, 3.079, 0.0], [-0.492, -3.516, 33.32]], "species": ["Nb", "Nb", "Nb", "Nb", "Nb", "Nb", "Nb", "Nb", "C", "Nb", "Nb", "Nb", "Nb", "C", "Si", "Si", "C", "Si", "Si", "Si", "Si", "Si", "C", "C", "C", "C", "C", "Si", "Si", "Si", "Si", "Si", "C", "C", "C", "C", "C", "Si", "Si", "Si", "Si", "Si", "C", "C", "C", "C", "C", "Si", "Si", "Si", "Si", "Si", "C", "C", "C", "C", "C", "Si", "Si", "Si", "Si", "Si", "C", "C", "C", "C", "C", "Si", "Si", "Si", "Si", "Si", "C", "C", "C", "C", "C", "Si", "Si", "Si", "Si", "Si", "C", "C", "C", "C", "C", "Si", "Si", "Si", "Si", "Si", "C", "C", "C", "C", "C", "Si", "Si", "Si", "Si", "Si", "Si", "C", "C", "Nb", "Nb", "Nb", "Nb", "Nb", "Nb", "Nb", "Nb", "Nb", "Nb", "Nb", "Nb", "Nb", "Nb", "Nb", "Nb", "Nb", "Nb", "Nb", "Nb"], "cartesian_positions_angstrom": [[-0.656, 6.565, -13.919], [-3.586, 8.026, -13.929], [0.89, 1.876, -13.743], [-2.104, 3.355, -13.708], [0.26, 4.464, -12.378], [-2.914, 5.698, -12.351], [-1.516, 0.793, -12.174], [-4.418, 2.672, -12.192], [-0.574, 2.604, -12.155], [-3.354, 7.955, -10.597], [-5.103, 5.043, -10.592], [-2.028, 3.4, -10.502], [-0.945, 6.578, -10.412], [-2.984, 5.69, -10.097], [0.395, 4.462, -9.917], [-1.529, 0.867, -9.634], [-4.491, 2.96, -9.536], [-5.97, 3.094, -8.25], [-2.724, 6.08, -8.259], [-0.317, 3.059, -8.205], [-3.083, 3.046, -8.152], [-0.193, 6.192, -8.027], [-3.06, 7.673, -7.179], [-3.076, 4.62, -7.096], [0.016, 1.537, -7.095], [-0.028, 4.594, -7.042], [-3.086, 1.567, -6.983], [1.554, 4.598, -6.041], [-4.609, 4.66, -6.005], [-1.56, 7.713, -5.966], [-1.554, 4.608, -5.956], [-1.526, 1.521, -5.967], [-4.63, 3.104, -4.906], [1.548, 3.091, -4.905], [1.548, 6.133, -4.912], [-1.534, 3.068, -4.888], [-1.552, 6.162, -4.892], [0.0, 6.157, -3.81], [-3.079, 3.079, -3.81], [-3.079, 6.157, -3.81], [0.0, 0.0, -3.81], [0.0, 3.079, -3.81], [-3.079, 1.539, -2.721], [-3.079, 4.618, -2.721], [-3.079, 7.696, -2.721], [0.0, 1.539, -2.721], [0.0, 4.618, -2.721], [1.539, 4.618, -1.633], [-1.539, 1.539, -1.633], [-1.539, 4.618, -1.633], [-1.539, 7.696, -1.633], [-4.618, 4.618, -1.633], [1.539, 6.157, -0.544], [-1.539, 3.079, -0.544], [-1.539, 6.157, -0.544], [-4.618, 3.079, -0.544], [1.539, 3.079, -0.544], [-3.079, 6.157, 0.544], [0.0, 0.0, 0.544], [0.0, 3.079, 0.544], [0.0, 6.157, 0.544], [-3.079, 3.079, 0.544], [-3.079, 7.696, 1.633], [0.0, 1.539, 1.633], [0.0, 4.618, 1.633], [-3.079, 1.539, 1.633], [-3.079, 4.618, 1.633], [-1.539, 4.618, 2.721], [-1.539, 7.696, 2.721], [-4.618, 4.618, 2.721], [1.539, 4.618, 2.721], [-1.539, 1.539, 2.721], [-1.539, 6.157, 3.81], [-4.618, 3.079, 3.81], [1.539, 3.079, 3.81], [1.539, 6.157, 3.81], [-1.539, 3.079, 3.81], [0.0, 3.079, 4.891], [0.002, 6.149, 4.897], [-3.078, 3.087, 4.901], [-3.076, 6.162, 4.908], [-0.005, -0.008, 4.908], [-0.008, 7.694, 5.967], [-0.006, 1.545, 5.972], [0.015, 4.605, 5.985], [-3.056, 4.634, 6.005], [-3.098, 7.686, 6.026], [-1.558, 1.54, 7.043], [-4.623, 4.635, 7.051], [-1.531, 7.695, 7.074], [-1.486, 4.609, 7.097], [1.503, 4.597, 7.141], [-4.596, 3.113, 8.095], [-1.536, 3.053, 8.155], [1.505, 6.168, 8.163], [-1.48, 6.155, 8.177], [1.482, 3.047, 8.272], [0.021, 0.13, 9.125], [-3.079, 3.179, 9.253], [-3.045, 5.93, 9.233], [0.038, 6.47, 9.335], [-0.14, 2.661, 9.371], [-2.602, 7.687, 10.764], [-0.919, 2.981, 11.115], [0.346, 5.944, 11.122], [-1.828, 5.084, 11.456], [-3.204, 1.96, 11.477], [-0.305, 0.864, 11.579], [1.117, 3.934, 11.632], [-4.133, 4.513, 13.139], [-2.633, 7.594, 13.296], [0.463, 6.078, 13.352], [-1.072, 2.997, 13.318], [-1.9, 5.29, 14.792], [-3.408, 2.236, 14.785], [-0.251, 0.675, 14.799], [1.28, 3.734, 14.826], [-1.044, 2.968, 16.357], [-4.165, 4.521, 16.282], [0.458, 6.048, 16.447], [-2.615, 7.596, 16.383], [-3.377, 2.201, 17.873], [-0.302, 0.656, 17.866], [-1.844, 5.283, 17.954], [1.236, 3.734, 17.943]]}}, {"contact_face": "(100)", "contact_strains_percent": [-6.8, -6.8], "area_angstrom2": 37.9, "formula": "C40Nb35Si36", "electron_barrier_eV": 0.02, "hole_barrier_eV": 2.2, "interface_energy_J_per_m2": 0.84, "rough_electron_barriers_at_the_semiconductors_upper_and_lower_faces_from_the_field_in_its_middle_eV": [-0.36, 0.4], "k_mesh": [4, 4, 1], "largest_force_eV_per_angstrom": 0.14, "relaxation_settled": false, "thickest_mixed_layer_angstrom": 2.2, "contact_atoms": 35, "contact_atoms_over_3.6_angstrom_from_the_semiconductors": 16, "structure_from_the_learned_potential": {"lattice_angstrom": [[6.157, 0.0, 0.0], [0.0, 6.157, 0.0], [-1.538, -1.535, 36.6]], "species": ["Nb", "Nb", "Nb", "Nb", "C", "C", "C", "Nb", "Nb", "Nb", "Nb", "C", "Nb", "Si", "Si", "Si", "Si", "C", "C", "C", "C", "Si", "Si", "Si", "Si", "C", "C", "C", "C", "Si", "Si", "Si", "Si", "C", "C", "C", "C", "Si", "Si", "Si", "Si", "C", "C", "C", "C", "Si", "Si", "Si", "Si", "C", "C", "C", "C", "Si", "Si", "Si", "Si", "C", "C", "C", "C", "Si", "Si", "Si", "Si", "C", "C", "C", "C", "Si", "Si", "Si", "Si", "C", "C", "C", "C", "Si", "Si", "Si", "Si", "Nb", "Nb", "Nb", "Nb", "Nb", "Nb", "C", "C", "C", "C", "Nb", "Nb", "Nb", "Nb", "Nb", "Nb", "Nb", "Nb", "Nb", "Nb", "Nb", "Nb", "Nb", "Nb", "Nb", "Nb", "Nb", "Nb", "Nb", "Nb"], "cartesian_positions_angstrom": [[1.545, 4.615, -13.25], [4.627, 1.543, -13.244], [1.544, 1.538, -13.242], [4.626, 4.619, -13.165], [1.544, 4.617, -11.036], [4.622, 4.617, -11.01], [4.623, 1.539, -10.997], [3.066, 0.025, -10.971], [0.023, 0.024, -10.966], [3.066, 3.056, -10.969], [0.024, 3.056, -10.963], [1.544, 1.539, -10.914], [4.617, 4.62, -8.901], [2.743, 3.014, -8.182], [2.746, 0.068, -8.18], [0.332, 3.014, -8.178], [0.331, 0.069, -8.18], [3.09, 4.62, -7.105], [6.144, 4.62, -7.104], [3.053, 1.542, -7.051], [0.024, 1.541, -7.049], [4.617, 1.541, -6.031], [1.54, 4.621, -6.013], [4.618, 4.62, -5.968], [1.54, 1.542, -5.945], [1.539, -0.011, -4.896], [1.539, 3.095, -4.896], [4.617, 0.01, -4.913], [4.617, 3.072, -4.913], [3.079, 3.079, -3.81], [3.079, 0.0, -3.81], [6.157, 3.079, -3.81], [6.157, 0.0, -3.81], [3.079, 4.618, -2.721], [3.079, 1.539, -2.721], [6.157, 4.618, -2.721], [6.157, 1.539, -2.721], [4.618, 1.539, -1.633], [4.618, 4.618, -1.633], [1.539, 1.539, -1.633], [1.539, 4.618, -1.633], [4.618, 3.079, -0.544], [4.618, 0.0, -0.544], [1.539, 3.079, -0.544], [1.539, 0.0, -0.544], [0.0, 0.0, 0.544], [0.0, 3.079, 0.544], [3.079, 0.0, 0.544], [3.079, 3.079, 0.544], [0.0, 1.539, 1.633], [0.0, 4.618, 1.633], [3.079, 1.539, 1.633], [3.079, 4.618, 1.633], [1.539, 4.618, 2.721], [1.539, 1.539, 2.721], [4.618, 4.618, 2.721], [4.618, 1.539, 2.721], [1.539, 0.0, 3.81], [1.539, 3.079, 3.81], [4.618, 0.0, 3.81], [4.618, 3.079, 3.81], [3.066, 3.076, 4.889], [3.066, -0.002, 4.889], [6.17, 3.076, 4.888], [6.17, -0.002, 4.888], [0.023, 1.537, 5.993], [0.022, 4.615, 5.993], [3.056, 4.616, 5.993], [3.057, 1.537, 5.994], [4.619, 4.614, 7.015], [4.619, 1.536, 7.015], [1.539, 1.536, 7.113], [1.54, 4.614, 7.113], [4.618, 6.153, 8.062], [4.618, 3.075, 8.062], [1.538, -0.004, 8.251], [1.538, 3.075, 8.251], [3.261, -0.002, 9.29], [3.261, 3.077, 9.29], [5.971, -0.002, 9.298], [5.971, 3.076, 9.298], [1.54, 4.616, 10.196], [1.54, 1.537, 10.196], [6.109, 3.075, 12.305], [6.109, -0.004, 12.306], [3.125, 3.075, 12.304], [3.125, -0.003, 12.305], [1.537, 4.613, 12.306], [1.537, 1.535, 12.306], [4.617, 4.613, 12.316], [4.617, 1.534, 12.316], [1.538, 4.616, 14.458], [1.538, 1.538, 14.458], [4.616, 4.613, 14.554], [4.616, 1.535, 14.554], [3.071, -0.005, 16.33], [3.071, 3.073, 16.331], [6.167, -0.005, 16.33], [6.167, 3.073, 16.33], [1.544, 1.533, 18.073], [1.544, 4.612, 18.073], [4.623, 1.532, 18.059], [4.623, 4.611, 18.059], [6.165, 3.074, 19.82], [6.165, -0.005, 19.816], [3.088, 3.075, 19.806], [3.088, -0.004, 19.82], [4.624, 4.617, 21.553], [4.624, 1.54, 21.55], [1.55, 4.618, 21.555], [1.55, 1.541, 21.553]]}, "structure_relaxed_in_r2scan": {"lattice_angstrom": [[6.157, 0.0, 0.0], [0.0, 6.157, 0.0], [-0.711, -1.248, 36.771]], "species": ["Nb", "Nb", "Nb", "Nb", "C", "C", "C", "Nb", "Nb", "Nb", "Nb", "C", "Nb", "Si", "Si", "Si", "Si", "C", "C", "C", "C", "Si", "Si", "Si", "Si", "C", "C", "C", "C", "Si", "Si", "Si", "Si", "C", "C", "C", "C", "Si", "Si", "Si", "Si", "C", "C", "C", "C", "Si", "Si", "Si", "Si", "C", "C", "C", "C", "Si", "Si", "Si", "Si", "C", "C", "C", "C", "Si", "Si", "Si", "Si", "C", "C", "C", "C", "Si", "Si", "Si", "Si", "C", "C", "C", "C", "Si", "Si", "Si", "Si", "Nb", "Nb", "Nb", "Nb", "Nb", "Nb", "C", "C", "C", "C", "Nb", "Nb", "Nb", "Nb", "Nb", "Nb", "Nb", "Nb", "Nb", "Nb", "Nb", "Nb", "Nb", "Nb", "Nb", "Nb", "Nb", "Nb", "Nb", "Nb"], "cartesian_positions_angstrom": [[1.42, 4.546, -13.282], [4.43, 1.526, -13.274], [1.462, 1.525, -13.234], [4.492, 4.587, -13.179], [1.507, 4.612, -11.158], [4.564, 4.607, -11.059], [4.578, 1.535, -11.153], [3.016, -0.006, -10.892], [-0.033, 0.004, -10.962], [3.02, 3.059, -10.865], [-0.038, 3.053, -10.938], [1.481, 1.527, -10.858], [4.61, 4.622, -8.954], [2.735, 3.009, -8.164], [2.735, 0.07, -8.169], [0.354, 3.018, -8.187], [0.357, 0.062, -8.194], [3.092, 4.618, -7.1], [6.151, 4.619, -7.107], [3.062, 1.539, -7.044], [0.029, 1.538, -7.067], [4.627, 1.54, -6.037], [1.54, 4.619, -6.011], [4.623, 4.619, -5.982], [1.541, 1.54, -5.948], [1.538, -0.011, -4.886], [1.538, 3.092, -4.886], [4.619, 0.006, -4.909], [4.619, 3.074, -4.909], [3.079, 3.079, -3.81], [3.079, 0.0, -3.81], [6.157, 3.079, -3.81], [6.157, 0.0, -3.81], [3.079, 4.618, -2.721], [3.079, 1.539, -2.721], [6.157, 4.618, -2.721], [6.157, 1.539, -2.721], [4.618, 1.539, -1.633], [4.618, 4.618, -1.633], [1.539, 1.539, -1.633], [1.539, 4.618, -1.633], [4.618, 3.079, -0.544], [4.618, 0.0, -0.544], [1.539, 3.079, -0.544], [1.539, 0.0, -0.544], [0.0, 0.0, 0.544], [0.0, 3.079, 0.544], [3.079, 0.0, 0.544], [3.079, 3.079, 0.544], [0.0, 1.539, 1.633], [0.0, 4.618, 1.633], [3.079, 1.539, 1.633], [3.079, 4.618, 1.633], [1.539, 4.618, 2.721], [1.539, 1.539, 2.721], [4.618, 4.618, 2.721], [4.618, 1.539, 2.721], [1.539, 0.0, 3.81], [1.539, 3.079, 3.81], [4.618, 0.0, 3.81], [4.618, 3.079, 3.81], [3.068, 3.081, 4.899], [3.069, 0.005, 4.902], [6.165, 3.084, 4.898], [6.165, 0.002, 4.901], [0.013, 1.546, 5.991], [0.012, 4.618, 5.996], [3.055, 4.619, 5.995], [3.055, 1.546, 6.0], [4.613, 4.622, 7.045], [4.616, 1.548, 7.045], [1.53, 1.547, 7.125], [1.533, 4.622, 7.125], [4.62, 6.164, 8.084], [4.621, 3.085, 8.098], [1.54, 0.006, 8.231], [1.548, 3.084, 8.248], [3.227, 0.006, 9.278], [3.236, 3.085, 9.31], [6.01, 0.007, 9.278], [6.015, 3.086, 9.296], [1.537, 4.644, 10.276], [1.537, 1.529, 10.274], [6.171, 3.096, 12.473], [6.163, 0.017, 12.52], [3.191, 3.097, 12.33], [3.182, 0.018, 12.494], [1.598, 4.645, 12.323], [1.598, 1.552, 12.32], [4.684, 4.641, 12.246], [4.684, 1.552, 12.239], [1.655, 4.628, 14.527], [1.66, 1.623, 14.521], [4.673, 4.63, 14.589], [4.676, 1.604, 14.578], [3.228, 0.096, 16.277], [3.207, 3.152, 16.45], [6.299, 0.07, 16.292], [6.317, 3.164, 16.271], [1.806, 1.684, 18.128], [1.799, 4.782, 18.091], [4.911, 1.68, 18.11], [4.896, 4.761, 18.123], [6.595, 3.299, 20.008], [6.628, 0.211, 19.872], [3.546, 3.315, 19.875], [3.552, 0.22, 19.957], [5.234, 4.877, 21.77], [5.234, 1.79, 21.739], [2.156, 4.87, 21.723], [2.167, 1.803, 21.65]]}}, {"contact_face": "(110)", "contact_strains_percent": [2.5, -6.8], "area_angstrom2": 66.3, "formula": "C65Nb54Si63", "electron_barrier_eV": 0.58, "hole_barrier_eV": 1.64, "interface_energy_J_per_m2": 1.52, "k_mesh": [4, 4, 1], "largest_force_eV_per_angstrom": 0.099, "relaxation_settled": true, "thickest_mixed_layer_angstrom": 0.0, "contact_atoms": 54, "contact_atoms_over_3.6_angstrom_from_the_semiconductors": 36, "structure_from_the_learned_potential": {"lattice_angstrom": [[3.079, 6.157, 0.0], [-9.236, 3.079, 0.0], [1.528, -0.526, 34.728]], "species": ["Nb", "Nb", "Nb", "Nb", "Nb", "Nb", "Nb", "Nb", "Nb", "Nb", "Nb", "Nb", "Nb", "Nb", "Nb", "Nb", "Nb", "Nb", "C", "C", "C", "C", "Si", "Si", "Si", "Si", "Si", "Si", "Si", "C", "C", "C", "C", "C", "C", "C", "Si", "Si", "Si", "Si", "Si", "Si", "Si", "C", "C", "C", "C", "C", "C", "C", "Si", "Si", "Si", "Si", "Si", "Si", "Si", "C", "C", "C", "C", "C", "C", "C", "Si", "Si", "Si", "Si", "Si", "Si", "Si", "C", "C", "C", "C", "C", "C", "C", "Si", "Si", "Si", "Si", "Si", "Si", "Si", "C", "C", "C", "C", "C", "C", "C", "Si", "Si", "Si", "Si", "Si", "Si", "Si", "C", "C", "C", "C", "C", "C", "C", "Si", "Si", "Si", "Si", "Si", "Si", "Si", "C", "C", "C", "C", "C", "C", "C", "Si", "Si", "Si", "Si", "Si", "Si", "Si", "C", "C", "C", "C", "C", "C", "C", "Si", "Si", "Si", "Si", "Si", "Si", "Si", "C", "C", "C", "C", "C", "Nb", "Nb", "Nb", "Nb", "Nb", "Nb", "Nb", "Nb", "Nb", "Nb", "Nb", "Nb", "Nb", "Nb", "Nb", "Nb", "Nb", "Nb", "Nb", "Nb", "Nb", "Nb", "Nb", "Nb", "Nb", "Nb", "Nb", "Nb", "Nb", "Nb", "Nb", "Nb", "Nb", "Nb", "Nb", "Nb"], "cartesian_positions_angstrom": [[-4.123, 6.323, -13.23], [-8.178, 2.931, -13.224], [2.015, 4.314, -13.153], [-5.081, 1.862, -13.17], [-2.059, 0.9, -13.117], [-1.015, 5.281, -13.12], [-3.077, 3.589, -13.091], [0.005, 2.592, -13.077], [-6.148, 4.628, -13.071], [-5.663, 6.842, -10.82], [-6.639, 2.421, -10.83], [-0.396, 0.355, -10.806], [-2.681, 5.821, -10.809], [-3.519, 1.33, -10.617], [0.443, 4.843, -10.618], [-4.612, 3.988, -10.53], [-7.695, 5.266, -10.526], [-1.537, 3.087, -10.503], [-4.388, 6.063, -9.322], [-7.93, 3.166, -9.328], [1.41, 6.343, -9.196], [-1.411, 5.984, -9.196], [-6.069, 6.131, -8.293], [-6.247, 3.107, -8.295], [-2.929, 3.071, -8.205], [-0.146, 3.092, -8.204], [-2.992, 6.12, -8.128], [-0.086, 0.041, -8.128], [-0.0, 6.161, -8.045], [-6.158, 4.619, -7.14], [-6.172, 7.674, -7.129], [-3.065, 7.723, -7.13], [-3.06, 4.595, -7.055], [-0.018, 1.566, -7.056], [0.015, 4.596, -7.028], [-3.093, 1.568, -7.028], [-4.618, 7.698, -6.028], [-4.619, 4.611, -6.012], [-7.695, 4.627, -6.01], [1.556, 4.588, -5.984], [-4.635, 1.573, -5.984], [-1.533, 4.607, -5.959], [-1.545, 1.554, -5.958], [-1.539, 3.08, -4.875], [-1.544, 6.171, -4.903], [-7.687, 6.144, -4.896], [1.544, 6.147, -4.903], [-4.628, 3.094, -4.896], [-4.621, 6.16, -4.926], [-7.694, 3.078, -4.925], [0.0, 0.0, -3.81], [0.0, 3.079, -3.81], [-6.157, 3.079, -3.81], [-6.157, 6.157, -3.81], [0.0, 6.157, -3.81], [-3.079, 3.079, -3.81], [-3.079, 6.157, -3.81], [0.0, 1.539, -2.721], [0.0, 4.618, -2.721], [-6.157, 4.618, -2.721], [-6.157, 7.696, -2.721], [-3.079, 1.539, -2.721], [-3.079, 4.618, -2.721], [-3.079, 7.696, -2.721], [-4.618, 7.696, -1.633], [-7.696, 4.618, -1.633], [-4.618, 1.539, -1.633], [-4.618, 4.618, -1.633], [1.539, 4.618, -1.633], [-1.539, 1.539, -1.633], [-1.539, 4.618, -1.633], [-7.696, 3.079, -0.544], [-7.696, 6.157, -0.544], [-4.618, 3.079, -0.544], [-4.618, 6.157, -0.544], [1.539, 6.157, -0.544], [-1.539, 3.079, -0.544], [-1.539, 6.157, -0.544], [-3.079, 6.157, 0.544], [-6.157, 3.079, 0.544], [0.0, 6.157, 0.544], [-3.079, 3.079, 0.544], [-6.157, 6.157, 0.544], [0.0, 0.0, 0.544], [0.0, 3.079, 0.544], [-3.079, 7.696, 1.633], [-6.157, 4.618, 1.633], [-3.079, 1.539, 1.633], [-3.079, 4.618, 1.633], [-6.157, 7.696, 1.633], [0.0, 1.539, 1.633], [0.0, 4.618, 1.633], [-1.539, 4.618, 2.721], [-4.618, 1.539, 2.721], [1.539, 4.618, 2.721], [-1.539, 1.539, 2.721], [-4.618, 4.618, 2.721], [-4.618, 7.696, 2.721], [-7.696, 4.618, 2.721], [-1.539, 6.157, 3.81], [-4.618, 3.079, 3.81], [1.539, 6.157, 3.81], [-1.539, 3.079, 3.81], [-4.618, 6.157, 3.81], [-7.696, 3.079, 3.81], [1.539, 3.079, 3.81], [0.006, 3.07, 4.894], [0.0, 6.155, 4.891], [-6.155, 6.154, 4.908], [0.006, -0.006, 4.901], [-3.084, 3.083, 4.894], [-3.083, 6.16, 4.901], [-6.158, 3.077, 4.908], [0.006, 4.609, 5.97], [-3.084, 1.542, 5.97], [-3.09, 4.623, 5.988], [0.014, 1.529, 5.989], [-6.148, 7.694, 6.006], [-3.087, 7.694, 6.006], [-6.156, 4.615, 6.01], [-1.533, 4.607, 7.048], [-1.544, 1.543, 7.047], [-1.53, 7.685, 7.073], [1.532, 4.621, 7.074], [-7.694, 4.609, 7.103], [-4.617, 4.619, 7.103], [-4.618, 7.692, 7.118], [-1.539, 3.074, 8.115], [-1.514, 6.128, 8.127], [1.515, 6.178, 8.126], [1.538, 3.086, 8.172], [-4.617, 3.064, 8.172], [-7.689, 3.072, 8.236], [-4.627, 6.155, 8.237], [-3.013, 6.111, 9.24], [-0.064, 0.038, 9.242], [-0.019, 3.124, 9.255], [-3.059, 3.03, 9.255], [0.0, 6.154, 9.278], [-6.11, 3.06, 9.322], [-6.205, 6.163, 9.326], [-2.937, 4.543, 10.335], [-0.147, 1.61, 10.335], [-6.432, 7.773, 10.373], [-2.802, 7.613, 10.373], [-6.164, 4.61, 10.451], [-1.546, 3.074, 11.562], [0.52, 4.791, 11.574], [-3.607, 1.361, 11.575], [-7.758, 5.098, 11.879], [-4.566, 4.136, 11.881], [-2.574, 5.937, 11.883], [-0.513, 0.219, 11.885], [-6.722, 2.474, 12.053], [-5.601, 6.763, 12.059], [-0.993, 5.274, 14.18], [-2.096, 0.876, 14.183], [-3.036, 3.584, 14.222], [-0.055, 2.567, 14.226], [2.01, 4.281, 14.272], [-5.099, 1.872, 14.269], [-6.164, 4.617, 14.361], [-4.083, 6.314, 14.403], [-8.242, 2.917, 14.405], [-7.714, 5.14, 16.742], [-0.536, 0.355, 16.721], [0.497, 4.788, 16.674], [-1.544, 3.074, 16.655], [-3.584, 1.359, 16.67], [-2.552, 5.795, 16.705], [-4.61, 4.091, 16.739], [-6.669, 2.394, 16.763], [-5.656, 6.839, 16.775], [-0.012, 2.568, 19.155], [-2.055, 0.858, 19.152], [-1.023, 5.28, 19.122], [-3.072, 3.577, 19.15], [-5.124, 1.884, 19.138], [-4.109, 6.311, 19.159], [-6.165, 4.623, 19.189], [-8.226, 2.926, 19.164], [2.034, 4.272, 19.175]]}, "structure_relaxed_in_r2scan": {"lattice_angstrom": [[3.079, 6.157, 0.0], [-9.236, 3.079, 0.0], [1.537, -0.549, 34.558]], "species": ["Nb", "Nb", "Nb", "Nb", "Nb", "Nb", "Nb", "Nb", "Nb", "Nb", "Nb", "Nb", "Nb", "Nb", "Nb", "Nb", "Nb", "Nb", "C", "C", "C", "C", "Si", "Si", "Si", "Si", "Si", "Si", "Si", "C", "C", "C", "C", "C", "C", "C", "Si", "Si", "Si", "Si", "Si", "Si", "Si", "C", "C", "C", "C", "C", "C", "C", "Si", "Si", "Si", "Si", "Si", "Si", "Si", "C", "C", "C", "C", "C", "C", "C", "Si", "Si", "Si", "Si", "Si", "Si", "Si", "C", "C", "C", "C", "C", "C", "C", "Si", "Si", "Si", "Si", "Si", "Si", "Si", "C", "C", "C", "C", "C", "C", "C", "Si", "Si", "Si", "Si", "Si", "Si", "Si", "C", "C", "C", "C", "C", "C", "C", "Si", "Si", "Si", "Si", "Si", "Si", "Si", "C", "C", "C", "C", "C", "C", "C", "Si", "Si", "Si", "Si", "Si", "Si", "Si", "C", "C", "C", "C", "C", "C", "C", "Si", "Si", "Si", "Si", "Si", "Si", "Si", "C", "C", "C", "C", "C", "Nb", "Nb", "Nb", "Nb", "Nb", "Nb", "Nb", "Nb", "Nb", "Nb", "Nb", "Nb", "Nb", "Nb", "Nb", "Nb", "Nb", "Nb", "Nb", "Nb", "Nb", "Nb", "Nb", "Nb", "Nb", "Nb", "Nb", "Nb", "Nb", "Nb", "Nb", "Nb", "Nb", "Nb", "Nb", "Nb"], "cartesian_positions_angstrom": [[-4.124, 6.333, -13.183], [-8.199, 2.952, -13.169], [2.02, 4.29, -13.086], [-5.105, 1.902, -13.123], [-2.037, 0.9, -13.087], [-1.047, 5.294, -13.116], [-3.089, 3.58, -13.097], [-0.005, 2.619, -13.076], [-6.157, 4.64, -13.112], [-5.639, 6.843, -10.806], [-6.663, 2.444, -10.822], [-0.415, 0.363, -10.782], [-2.67, 5.836, -10.8], [-3.504, 1.339, -10.606], [0.426, 4.846, -10.598], [-4.603, 3.981, -10.568], [-7.702, 5.29, -10.555], [-1.542, 3.1, -10.559], [-4.382, 6.032, -9.317], [-7.935, 3.196, -9.318], [1.406, 6.298, -9.173], [-1.404, 6.013, -9.186], [-6.066, 6.119, -8.28], [-6.252, 3.116, -8.281], [-2.879, 3.075, -8.193], [-0.192, 3.081, -8.194], [-2.983, 6.119, -8.125], [-0.093, 0.036, -8.119], [-0.003, 6.155, -8.029], [-6.157, 4.617, -7.127], [-6.167, 7.67, -7.127], [-3.067, 7.72, -7.131], [-3.053, 4.596, -7.05], [-0.025, 1.56, -7.047], [0.007, 4.588, -7.024], [-3.086, 1.568, -7.026], [-4.617, 7.696, -6.028], [-4.619, 4.609, -6.009], [-7.695, 4.626, -6.007], [1.555, 4.583, -5.987], [-4.634, 1.574, -5.988], [-1.534, 4.609, -5.948], [-1.545, 1.547, -5.948], [-1.54, 3.078, -4.872], [-1.543, 6.173, -4.899], [-7.689, 6.144, -4.893], [1.543, 6.141, -4.899], [-4.625, 3.091, -4.893], [-4.62, 6.159, -4.922], [-7.694, 3.076, -4.922], [0.0, 0.0, -3.81], [0.0, 3.079, -3.81], [-6.157, 3.079, -3.81], [-6.157, 6.157, -3.81], [0.0, 6.157, -3.81], [-3.079, 3.079, -3.81], [-3.079, 6.157, -3.81], [0.0, 1.539, -2.721], [0.0, 4.618, -2.721], [-6.157, 4.618, -2.721], [-6.157, 7.696, -2.721], [-3.079, 1.539, -2.721], [-3.079, 4.618, -2.721], [-3.079, 7.696, -2.721], [-4.618, 7.696, -1.633], [-7.696, 4.618, -1.633], [-4.618, 1.539, -1.633], [-4.618, 4.618, -1.633], [1.539, 4.618, -1.633], [-1.539, 1.539, -1.633], [-1.539, 4.618, -1.633], [-7.696, 3.079, -0.544], [-7.696, 6.157, -0.544], [-4.618, 3.079, -0.544], [-4.618, 6.157, -0.544], [1.539, 6.157, -0.544], [-1.539, 3.079, -0.544], [-1.539, 6.157, -0.544], [-3.079, 6.157, 0.544], [-6.157, 3.079, 0.544], [0.0, 6.157, 0.544], [-3.079, 3.079, 0.544], [-6.157, 6.157, 0.544], [0.0, 0.0, 0.544], [0.0, 3.079, 0.544], [-3.079, 7.696, 1.633], [-6.157, 4.618, 1.633], [-3.079, 1.539, 1.633], [-3.079, 4.618, 1.633], [-6.157, 7.696, 1.633], [0.0, 1.539, 1.633], [0.0, 4.618, 1.633], [-1.539, 4.618, 2.721], [-4.618, 1.539, 2.721], [1.539, 4.618, 2.721], [-1.539, 1.539, 2.721], [-4.618, 4.618, 2.721], [-4.618, 7.696, 2.721], [-7.696, 4.618, 2.721], [-1.539, 6.157, 3.81], [-4.618, 3.079, 3.81], [1.539, 6.157, 3.81], [-1.539, 3.079, 3.81], [-4.618, 6.157, 3.81], [-7.696, 3.079, 3.81], [1.539, 3.079, 3.81], [0.005, 3.074, 4.896], [0.0, 6.158, 4.893], [-6.156, 6.157, 4.909], [0.005, -0.004, 4.903], [-3.084, 3.084, 4.895], [-3.083, 6.162, 4.902], [-6.158, 3.08, 4.909], [0.006, 4.614, 5.97], [-3.084, 1.545, 5.97], [-3.089, 4.625, 5.986], [0.011, 1.534, 5.987], [-6.149, 7.696, 6.006], [-3.087, 7.697, 6.005], [-6.156, 4.619, 6.007], [-1.535, 4.608, 7.046], [-1.544, 1.549, 7.048], [-1.531, 7.687, 7.072], [1.531, 4.628, 7.073], [-7.697, 4.616, 7.1], [-4.615, 4.623, 7.1], [-4.618, 7.698, 7.119], [-1.539, 3.08, 8.115], [-1.51, 6.128, 8.129], [1.513, 6.186, 8.13], [1.536, 3.09, 8.166], [-4.613, 3.07, 8.162], [-7.693, 3.08, 8.232], [-4.617, 6.161, 8.233], [-3.006, 6.113, 9.241], [-0.068, 0.051, 9.239], [-0.018, 3.134, 9.255], [-3.063, 3.026, 9.252], [0.002, 6.152, 9.285], [-6.107, 3.058, 9.303], [-6.202, 6.184, 9.303], [-2.942, 4.536, 10.337], [-0.156, 1.623, 10.34], [-6.436, 7.782, 10.356], [-2.764, 7.621, 10.357], [-6.162, 4.622, 10.425], [-1.549, 3.071, 11.611], [0.497, 4.766, 11.594], [-3.605, 1.384, 11.589], [-7.746, 5.082, 11.873], [-4.588, 4.131, 11.868], [-2.57, 5.935, 11.871], [-0.532, 0.207, 11.868], [-6.735, 2.447, 12.026], [-5.62, 6.755, 12.035], [-1.013, 5.28, 14.187], [-2.086, 0.87, 14.186], [-3.067, 3.586, 14.186], [-0.022, 2.547, 14.193], [2.004, 4.315, 14.263], [-5.115, 1.845, 14.256], [-6.172, 4.615, 14.314], [-4.09, 6.321, 14.373], [-8.239, 2.886, 14.376], [-7.713, 5.156, 16.672], [-0.511, 0.352, 16.68], [0.505, 4.786, 16.606], [-1.552, 3.064, 16.586], [-3.607, 1.346, 16.597], [-2.579, 5.784, 16.656], [-4.624, 4.069, 16.657], [-6.689, 2.396, 16.713], [-5.642, 6.828, 16.722], [-0.019, 2.565, 19.036], [-2.054, 0.848, 19.048], [-1.037, 5.277, 19.009], [-3.073, 3.551, 19.018], [-5.126, 1.885, 19.029], [-4.117, 6.288, 19.081], [-6.182, 4.631, 19.058], [-8.211, 2.907, 19.094], [2.027, 4.275, 19.073]]}}], "notes_on_the_results": {"notes": ["the relaxation of cell 3 stopped before it had settled, so those values aren't a fully relaxed interface's", "at electron barriers under 0.02 eV the Fermi level is inside r²SCAN's own conduction band, whose electrons may hold the barrier up", "in 2 of its 4 cells the two crystals have mixed, so the interface isn't abrupt: the barrier there is that of the mixed layer found, and not of the contact's own crystal and face, and the interface energy includes the heat of that reaction, as far as this thin cell and short search let it go", "the search could add or remove atoms at the chemical potentials given, as if from a reservoir, and the interface energy includes what that gained; had the two crystals been their only source, with pure elements left over, the same cells would give 1.50 J/m², or less if those elements reacted in turn"]}, "run_times": ["structure search with the learned potential PET-MAD, 7 runs (111 to 207 atoms): 569 to 981 s each on 16 vCPUs (AMD EPYC, Intel Xeon).", "r²SCAN relaxation in our DFT code, 4 runs (111 to 207 atoms): 86 to 317 s each on 16 vCPUs (AMD EPYC).", "r²SCAN single point in our DFT code (207 atoms): 495 s on 16 vCPUs (AMD EPYC).", "r²SCAN single point in our DFT code, 3 runs (111 to 182 atoms): 60 to 187 s each on 16 vCPUs (AMD EPYC)."]}